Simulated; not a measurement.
{"material": "CoAl on AlP(001)", "family": "semiconductors under one contact", "design": {"semiconductor": "AlP", "face": "(001)", "contact": "CoAl"}, "name": "CoAl on AlP(001)", "semiconductor": "AlP", "semiconductor_face": "(001)", "contact": "CoAl", "contact_structure": "CsCl type", "contact_space_group": "Pm-3m", "spin": "none, so any magnetic order is left out", "terminating_element": null, "segregated_element": null, "method": "Periodic cells of alternating semiconductor and contact, each with two interfaces and its own orientation of the contact, which takes the strain. The learned potential PET-MAD chose each cell's endings and arrangement. Our DFT code then relaxed all but the semiconductor's middle in r²SCAN (PAW, 480 eV). A barrier joins r²SCAN's Fermi level to the bulk's HSE06 band edges through the electrostatic potential in that middle, with spin–orbit coupling in the valence edge. It and the interface energy are means of the cell's two interfaces. The interface energy is against the bulk semiconductor and the strained contact, whose strain energy is the learned potential's, at the chemical potentials given, which are in the middle of any range that is left free, and against the pure element for any added atoms. That with no reservoir has each cell at the potentials that favour it least, of those that the two crystals allow. A relaxation has settled once its forces are under 0.12 eV/Å and the next step promises under 0.03 eV, or once they are under 0.35 eV/Å and two steps have gained under 0.03 eV.", "check_against_measurements": {"summary": "The calculated electron barriers were compared with 84 published values, for cleanly laid metals and a few silicides on 16 semiconductors, and their difference between two semiconductors under one contact was 0.42 eV off (root mean square), or 0.38 eV without two partly finished cases. Diamond, SiC, GaN and ZnO were then set aside, as their barriers had been 0.6 to 1.2 eV off in separate checks of changing the contact, and on the other eleven it was 0.30 eV off, against 0.58 eV for predicting none, with barriers that were 0.16 eV too low on average, and nearly 0.4 eV on ZnS, ZnTe and CdTe. The difference between two contacts on one III–V crystal was worse than predicting none, and so was that between two nitrides or other such compounds on Si or Ge. On Ge, counting a later comparison, six of the seven contacts that were calculated under 0.35 eV measure 0.49 to 0.60. The ordered alloys, InAs, GaSb, AlSb, AlP, BP, BAs, BeTe, CdSe, the polar faces of CdS, compound contacts on any of these but Si and Ge, hole barriers, interface energies and the effect of changing the face are unchecked.", "properties": {"electron barrier": {"bar": "missed, with an error in a change of 0.42 eV, against a bar of 0.40 and 1.50 for predicting no change, once two partly finished cases are counted", "least_change_taken_as_resolved": "0.45 eV"}}, "failed": {"a barrier's change between two contacts on one III–V crystal": "an error in a change of 0.22 eV, against a bar of 0.40 and 0.17 for predicting no change", "a barrier's change between two nitrides or other such compounds on Si or Ge": "an error in a change of 0.36 eV, against a bar of 0.40 and 0.26 for predicting no change"}}, "notes": ["every interface is clean and at 0 K; the search lets the outer 3 to 4 Å of each crystal mix, which for a reactive metal can take up most or all of the contact, as that may be only 11 Å thick", "the search is short and can miss the lowest arrangement, and the barriers have no image lowering or band bending", "the k-mesh is shifted to leave out the zone's centre, so states at a band's very edge aren't sampled; a negative barrier means that the Fermi level lies in the band, and its size is rough", "VASP supplied the band edges' small steps from the k-mesh to the true extrema, and the spin–orbit shift"], "electron_barrier_eV": 0.73, "hole_barrier_eV": 1.53, "hse06_band_gap_eV": 2.26, "interface_energy_J_per_m2": 1.46, "interface_energy_with_no_reservoir_J_per_m2": 1.9, "values_are": "means over the cells", "cells_without_a_result": 0, "barrier_standard_error_eV": 0.27, "barrier_standard_error_is": "from the difference between a cell's two interfaces", "chemical_potentials_against_the_elements_eV": {"Al": -0.54, "P": -0.95, "Co": -0.54}, "cells": [{"contact_face": "(100)", "contact_strains_percent": [-3.1, -3.1], "area_angstrom2": 59.9, "formula": "Al64Co40P36", "electron_barrier_eV": 0.65, "hole_barrier_eV": 1.61, "interface_energy_J_per_m2": 1.41, "k_mesh": [4, 4, 1], "largest_force_eV_per_angstrom": 0.022, "relaxation_settled": true, "thickest_mixed_layer_angstrom": 0.0, "contact_atoms": 72, "contact_atoms_over_3.6_angstrom_from_the_semiconductors": 48, "structure_from_the_learned_potential": {"lattice_angstrom": [[7.738, 0.0, 0.0], [0.0, 7.738, 0.0], [-1.936, 1.936, 35.957]], "species": ["Co", "Co", "Co", "Co", "Co", "Co", "Co", "Co", "Al", "Al", "Al", "Al", "Al", "Al", "Al", "Al", "Co", "Co", "Co", "Co", "Co", "Co", "Co", "Co", "P", "P", "P", "P", "Al", "Al", "Al", "Al", "P", "P", "P", "P", "Al", "Al", "Al", "Al", "P", "P", "P", "P", "Al", "Al", "Al", "Al", "P", "P", "P", "P", "Al", "Al", "Al", "Al", "P", "P", "P", "P", "Al", "Al", "Al", "Al", "P", "P", "P", "P", "Al", "Al", "Al", "Al", "P", "P", "P", "P", "Al", "Al", "Al", "Al", "P", "P", "P", "P", "Al", "Al", "Al", "Al", "P", "P", "P", "P", "Co", "Co", "Co", "Co", "Co", "Co", "Co", "Co", "Al", "Al", "Al", "Al", "Al", "Al", "Al", "Al", "Co", "Co", "Co", "Co", "Co", "Co", "Co", "Co", "Al", "Al", "Al", "Al", "Al", "Al", "Al", "Al", "Co", "Co", "Co", "Co", "Co", "Co", "Co", "Co", "Al", "Al", "Al", "Al", "Al", "Al", "Al", "Al"], "cartesian_positions_angstrom": [[3.871, 7.736, -14.398], [0.002, 3.867, -14.398], [0.002, 7.736, -14.398], [3.871, 3.867, -14.398], [5.805, 5.802, -14.388], [1.936, 1.932, -14.388], [1.936, 5.802, -14.388], [5.805, 1.932, -14.388], [0.0, 1.932, -12.968], [3.87, 1.932, -12.968], [3.87, 5.801, -12.968], [0.0, 5.801, -12.968], [1.935, 3.866, -12.876], [1.935, 7.736, -12.876], [5.805, 3.866, -12.876], [5.805, 7.736, -12.876], [0.001, 7.735, -11.419], [3.87, 3.866, -11.419], [0.001, 3.866, -11.419], [3.87, 7.735, -11.419], [1.936, 1.932, -11.372], [5.806, 1.932, -11.372], [5.806, 5.801, -11.372], [1.936, 5.801, -11.372], [0.001, 5.799, -10.313], [3.87, 5.799, -10.313], [0.001, 1.93, -10.313], [3.87, 1.93, -10.313], [5.805, 1.938, -8.867], [1.936, 1.938, -8.867], [5.805, 5.807, -8.867], [1.936, 5.807, -8.867], [1.935, 3.872, -7.526], [5.803, 0.003, -7.525], [5.803, 3.872, -7.525], [1.935, 0.003, -7.526], [3.869, 3.87, -6.15], [3.869, 0.0, -6.15], [0.0, 3.87, -6.151], [0.0, 0.0, -6.151], [3.869, 5.804, -4.788], [3.869, 1.935, -4.788], [0.0, 5.804, -4.788], [0.0, 1.935, -4.788], [5.804, 1.935, -3.42], [5.804, 5.804, -3.42], [1.935, 1.935, -3.42], [1.935, 5.804, -3.42], [5.804, 3.869, -2.052], [5.804, 0.0, -2.052], [1.935, 3.869, -2.052], [1.935, 0.0, -2.052], [0.0, 0.0, -0.684], [0.0, 3.869, -0.684], [3.869, 0.0, -0.684], [3.869, 3.869, -0.684], [0.0, 1.935, 0.684], [0.0, 5.804, 0.684], [3.869, 1.935, 0.684], [3.869, 5.804, 0.684], [1.935, 5.804, 2.052], [1.935, 1.935, 2.052], [5.804, 5.804, 2.052], [5.804, 1.935, 2.052], [1.935, 0.0, 3.42], [1.935, 3.869, 3.42], [5.804, 0.0, 3.42], [5.804, 3.869, 3.42], [3.869, 3.869, 4.788], [3.869, 0.0, 4.788], [7.738, 3.869, 4.788], [7.738, 0.0, 4.788], [3.869, 5.804, 6.164], [3.869, 1.934, 6.164], [7.738, 5.804, 6.164], [7.738, 1.934, 6.164], [5.804, 1.934, 7.528], [1.934, 5.803, 7.528], [1.934, 1.934, 7.528], [5.804, 5.803, 7.528], [5.804, 3.868, 8.902], [5.804, -0.001, 8.902], [1.935, 3.868, 8.902], [1.935, 7.737, 8.902], [3.87, 3.868, 10.244], [0.001, 3.868, 10.244], [0.001, 7.737, 10.244], [3.87, 7.737, 10.244], [7.738, 1.932, 11.692], [7.738, 5.801, 11.692], [3.869, 1.932, 11.692], [3.869, 5.801, 11.692], [7.738, 3.867, 12.75], [3.869, 3.867, 12.75], [7.738, 7.736, 12.75], [3.869, 7.736, 12.75], [5.804, 1.933, 12.798], [5.804, 5.802, 12.798], [1.934, 1.933, 12.798], [1.934, 5.802, 12.798], [5.804, 3.868, 14.256], [5.804, 7.737, 14.256], [1.934, 3.868, 14.256], [1.934, 7.737, 14.256], [7.738, 5.803, 14.35], [7.738, 1.933, 14.35], [3.869, 1.933, 14.35], [3.869, 5.803, 14.35], [0.0, 3.869, 15.77], [0.0, -0.0, 15.769], [3.869, -0.0, 15.77], [3.869, 3.869, 15.77], [1.934, 5.803, 15.778], [5.804, 1.934, 15.778], [1.934, 1.934, 15.778], [5.804, 5.803, 15.778], [3.869, 1.934, 17.223], [1.934, 7.738, 17.214], [3.869, 5.803, 17.223], [1.934, 3.868, 17.214], [7.738, 1.934, 17.223], [5.804, 7.738, 17.214], [7.738, 5.803, 17.223], [5.804, 3.868, 17.214], [1.935, 1.934, 18.669], [7.738, 7.738, 18.669], [1.935, 5.803, 18.669], [7.738, 3.869, 18.669], [5.804, 1.934, 18.669], [3.869, 7.738, 18.669], [5.804, 5.803, 18.669], [3.869, 3.869, 18.669], [3.869, 1.934, 20.123], [1.934, 7.738, 20.115], [3.869, 5.803, 20.123], [1.934, 3.869, 20.115], [7.738, 1.934, 20.123], [5.803, 7.738, 20.115], [7.738, 5.803, 20.123], [5.803, 3.869, 20.115]]}, "structure_relaxed_in_r2scan": {"lattice_angstrom": [[7.738, 0.0, 0.0], [0.0, 7.738, 0.0], [-1.939, 1.938, 36.032]], "species": ["Co", "Co", "Co", "Co", "Co", "Co", "Co", "Co", "Al", "Al", "Al", "Al", "Al", "Al", "Al", "Al", "Co", "Co", "Co", "Co", "Co", "Co", "Co", "Co", "P", "P", "P", "P", "Al", "Al", "Al", "Al", "P", "P", "P", "P", "Al", "Al", "Al", "Al", "P", "P", "P", "P", "Al", "Al", "Al", "Al", "P", "P", "P", "P", "Al", "Al", "Al", "Al", "P", "P", "P", "P", "Al", "Al", "Al", "Al", "P", "P", "P", "P", "Al", "Al", "Al", "Al", "P", "P", "P", "P", "Al", "Al", "Al", "Al", "P", "P", "P", "P", "Al", "Al", "Al", "Al", "P", "P", "P", "P", "Co", "Co", "Co", "Co", "Co", "Co", "Co", "Co", "Al", "Al", "Al", "Al", "Al", "Al", "Al", "Al", "Co", "Co", "Co", "Co", "Co", "Co", "Co", "Co", "Al", "Al", "Al", "Al", "Al", "Al", "Al", "Al", "Co", "Co", "Co", "Co", "Co", "Co", "Co", "Co", "Al", "Al", "Al", "Al", "Al", "Al", "Al", "Al"], "cartesian_positions_angstrom": [[3.874, 7.735, -14.424], [0.005, 3.866, -14.424], [0.005, 7.735, -14.424], [3.874, 3.866, -14.424], [5.809, 5.8, -14.414], [1.94, 1.931, -14.414], [1.94, 5.8, -14.414], [5.809, 1.931, -14.414], [0.005, 1.931, -12.984], [3.874, 1.931, -12.984], [3.874, 5.8, -12.984], [0.005, 5.8, -12.984], [1.94, 3.866, -12.897], [1.94, 7.735, -12.897], [5.809, 3.866, -12.897], [5.809, 7.735, -12.897], [0.005, 7.735, -11.422], [3.874, 3.866, -11.422], [0.005, 3.866, -11.422], [3.874, 7.735, -11.422], [1.94, 1.931, -11.379], [5.809, 1.931, -11.379], [5.809, 5.8, -11.379], [1.94, 5.8, -11.379], [0.005, 5.8, -10.31], [3.874, 5.8, -10.31], [0.005, 1.931, -10.31], [3.874, 1.931, -10.31], [5.809, 1.934, -8.873], [1.939, 1.934, -8.873], [5.809, 5.803, -8.873], [1.94, 5.803, -8.873], [1.937, 3.869, -7.527], [5.807, -0.0, -7.527], [5.807, 3.869, -7.527], [1.937, -0.0, -7.527], [3.872, 3.869, -6.159], [3.872, -0.0, -6.159], [0.003, 3.869, -6.159], [0.003, -0.0, -6.159], [3.869, 5.804, -4.788], [3.869, 1.935, -4.788], [0.0, 5.804, -4.788], [0.0, 1.935, -4.788], [5.804, 1.935, -3.42], [5.804, 5.804, -3.42], [1.935, 1.935, -3.42], [1.935, 5.804, -3.42], [5.804, 3.869, -2.052], [5.804, 0.0, -2.052], [1.935, 3.869, -2.052], [1.935, 0.0, -2.052], [0.0, 0.0, -0.684], [0.0, 3.869, -0.684], [3.869, 0.0, -0.684], [3.869, 3.869, -0.684], [0.0, 1.935, 0.684], [0.0, 5.804, 0.684], [3.869, 1.935, 0.684], [3.869, 5.804, 0.684], [1.935, 5.804, 2.052], [1.935, 1.935, 2.052], [5.804, 5.804, 2.052], [5.804, 1.935, 2.052], [1.935, 0.0, 3.42], [1.935, 3.869, 3.42], [5.804, 0.0, 3.42], [5.804, 3.869, 3.42], [3.869, 3.869, 4.788], [3.869, 0.0, 4.788], [7.738, 3.869, 4.788], [7.738, 0.0, 4.788], [3.87, 5.804, 6.158], [3.87, 1.934, 6.158], [7.739, 5.804, 6.158], [7.739, 1.934, 6.158], [5.805, 1.934, 7.528], [1.935, 5.804, 7.528], [1.935, 1.934, 7.528], [5.805, 5.804, 7.528], [5.805, 3.869, 8.895], [5.805, -0.0, 8.895], [1.936, 3.869, 8.896], [1.936, 7.738, 8.896], [3.871, 3.869, 10.24], [0.001, 3.869, 10.24], [0.001, 7.739, 10.24], [3.871, 7.739, 10.24], [7.739, 1.935, 11.676], [7.739, 5.804, 11.676], [3.87, 1.935, 11.676], [3.87, 5.804, 11.676], [7.74, 3.869, 12.745], [3.87, 3.869, 12.745], [7.74, 7.738, 12.745], [3.87, 7.738, 12.745], [5.805, 1.935, 12.787], [5.805, 5.804, 12.787], [1.936, 1.935, 12.787], [1.936, 5.804, 12.787], [5.805, 3.869, 14.261], [5.805, 7.739, 14.261], [1.936, 3.869, 14.261], [1.936, 7.739, 14.261], [7.74, 5.804, 14.347], [7.74, 1.935, 14.347], [3.87, 1.935, 14.347], [3.87, 5.804, 14.347], [0.001, 3.869, 15.776], [0.001, 0.0, 15.776], [3.87, 0.0, 15.776], [3.87, 3.869, 15.776], [1.936, 5.804, 15.786], [5.805, 1.935, 15.786], [1.936, 1.935, 15.786], [5.805, 5.804, 15.786], [3.87, 1.935, 17.239], [1.936, 7.739, 17.23], [3.87, 5.804, 17.239], [1.936, 3.87, 17.23], [7.74, 1.935, 17.239], [5.805, 7.739, 17.23], [7.74, 5.804, 17.239], [5.805, 3.87, 17.23], [1.936, 1.935, 18.695], [7.74, 7.739, 18.695], [1.936, 5.804, 18.695], [7.74, 3.87, 18.695], [5.805, 1.935, 18.695], [3.87, 7.739, 18.695], [5.805, 5.804, 18.695], [3.87, 3.87, 18.695], [3.87, 1.935, 20.161], [1.936, 7.739, 20.152], [3.87, 5.804, 20.161], [1.936, 3.87, 20.152], [7.74, 1.935, 20.161], [5.805, 7.739, 20.152], [7.74, 5.804, 20.161], [5.805, 3.87, 20.152]]}}, {"contact_face": "(110)", "contact_strains_percent": [2.8, -3.1], "area_angstrom2": 89.8, "formula": "Al106Co56P50", "electron_barrier_eV": 0.81, "hole_barrier_eV": 1.45, "interface_energy_J_per_m2": 1.51, "rough_electron_barriers_at_the_semiconductors_upper_and_lower_faces_from_the_field_in_its_middle_eV": [1.35, 0.28], "k_mesh": [4, 2, 1], "largest_force_eV_per_angstrom": 0.054, "relaxation_settled": true, "thickest_mixed_layer_angstrom": 0.0, "contact_atoms": 112, "contact_atoms_over_3.6_angstrom_from_the_semiconductors": 80, "structure_from_the_learned_potential": {"lattice_angstrom": [[7.738, 0.0, 0.0], [0.0, 11.608, 0.0], [-0.025, 4.832, 36.549]], "species": ["Al", "Al", "Co", "Co", "Co", "Co", "Al", "Al", "Al", "Al", "Co", "Co", "Co", "Co", "Al", "Al", "Al", "Al", "Co", "Co", "Co", "Co", "Al", "Al", "Al", "Al", "Al", "Al", "Co", "Co", "Co", "Co", "P", "P", "P", "P", "P", "P", "Al", "Al", "Al", "Al", "Al", "Al", "Al", "Al", "P", "P", "P", "P", "P", "P", "Al", "Al", "Al", "Al", "Al", "Al", "P", "P", "P", "P", "P", "P", "Al", "Al", "Al", "Al", "Al", "Al", "P", "P", "P", "P", "P", "P", "Al", "Al", "Al", "Al", "Al", "Al", "P", "P", "P", "P", "P", "P", "Al", "Al", "Al", "Al", "Al", "Al", "P", "P", "P", "P", "P", "P", "Al", "Al", "Al", "Al", "Al", "Al", "P", "P", "P", "P", "P", "P", "Al", "Al", "Al", "Al", "Al", "Al", "P", "P", "P", "P", "P", "P", "Al", "Al", "Al", "Al", "Al", "Al", "P", "P", "Co", "Co", "Co", "Co", "Al", "Al", "Al", "Al", "Al", "Al", "Al", "Al", "Co", "Co", "Co", "Co", "Al", "Al", "Co", "Co", "Co", "Co", "Al", "Al", "Al", "Al", "Co", "Co", "Co", "Co", "Al", "Al", "Al", "Al", "Al", "Al", "Al", "Al", "Al", "Al", "Co", "Co", "Co", "Co", "Co", "Co", "Co", "Co", "Al", "Al", "Al", "Al", "Al", "Al", "Al", "Al", "Co", "Co", "Co", "Co", "Co", "Co", "Co", "Co", "Al", "Al", "Al", "Al", "Al", "Al", "Al", "Al", "Co", "Co", "Co", "Co", "Co", "Co", "Co", "Co"], "cartesian_positions_angstrom": [[7.765, 0.004, -14.295], [3.896, 0.004, -14.295], [1.961, 10.16, -14.267], [1.962, 1.456, -14.266], [5.83, 10.16, -14.267], [5.831, 1.456, -14.266], [7.765, 2.921, -14.193], [7.764, 8.695, -14.194], [3.896, 2.921, -14.193], [3.895, 8.695, -14.194], [5.83, 4.377, -14.104], [5.83, 7.237, -14.104], [1.961, 4.377, -14.104], [1.961, 7.237, -14.104], [7.764, 5.807, -14.064], [3.895, 5.807, -14.064], [1.966, 0.003, -12.336], [5.835, 0.003, -12.336], [7.771, 1.39, -12.286], [3.902, 1.39, -12.286], [7.77, 10.223, -12.287], [3.901, 10.223, -12.287], [5.832, 2.801, -12.234], [1.963, 2.801, -12.234], [5.831, 8.814, -12.235], [1.961, 8.814, -12.235], [5.828, 5.809, -12.095], [1.958, 5.809, -12.095], [7.767, 4.063, -11.916], [7.765, 7.551, -11.914], [3.898, 4.063, -11.916], [3.895, 7.551, -11.914], [3.89, 5.806, -10.452], [7.759, 5.806, -10.452], [7.735, 2.453, -10.29], [7.739, 9.162, -10.29], [3.865, 2.453, -10.29], [3.87, 9.162, -10.29], [7.784, 0.003, -10.386], [3.914, 0.003, -10.386], [1.932, 2.112, -8.906], [1.935, 9.498, -8.905], [5.802, 2.112, -8.906], [5.805, 9.498, -8.905], [1.951, 5.804, -8.954], [5.82, 5.804, -8.954], [5.799, 0.003, -7.687], [1.929, 0.003, -7.687], [1.94, 7.662, -7.477], [5.809, 7.662, -7.477], [1.94, 3.947, -7.477], [5.81, 3.947, -7.477], [3.866, 0.0, -6.198], [3.874, 3.89, -6.125], [3.874, 7.718, -6.126], [0.0, 0.0, -6.197], [0.005, 3.89, -6.125], [0.004, 7.719, -6.126], [3.869, 1.935, -4.788], [3.869, 5.804, -4.788], [3.869, 9.673, -4.788], [0.0, 1.935, -4.788], [0.0, 5.804, -4.788], [0.0, 9.673, -4.788], [5.804, 9.673, -3.42], [5.804, 1.935, -3.42], [5.804, 5.804, -3.42], [1.935, 9.673, -3.42], [1.935, 1.935, -3.42], [1.935, 5.804, -3.42], [5.804, 11.608, -2.052], [5.804, 3.869, -2.052], [5.804, 7.738, -2.052], [1.935, 11.608, -2.052], [1.935, 3.869, -2.052], [1.935, 7.738, -2.052], [0.0, 7.738, -0.684], [0.0, 0.0, -0.684], [0.0, 3.869, -0.684], [3.869, 7.738, -0.684], [3.869, 0.0, -0.684], [3.869, 3.869, -0.684], [0.0, 9.673, 0.684], [0.0, 1.935, 0.684], [0.0, 5.804, 0.684], [3.869, 9.673, 0.684], [3.869, 1.935, 0.684], [3.869, 5.804, 0.684], [1.935, 5.804, 2.052], [1.935, 9.673, 2.052], [1.935, 1.935, 2.052], [5.804, 5.804, 2.052], [5.804, 9.673, 2.052], [5.804, 1.935, 2.052], [1.935, 7.738, 3.42], [1.935, 11.608, 3.42], [1.935, 3.869, 3.42], [5.804, 7.738, 3.42], [5.804, 11.608, 3.42], [5.804, 3.869, 3.42], [3.869, 3.869, 4.788], [3.869, 7.738, 4.788], [3.869, 0.0, 4.788], [7.738, 3.869, 4.788], [7.738, 7.738, 4.788], [7.738, 0.0, 4.788], [3.869, 5.816, 6.115], [3.869, 9.661, 6.114], [3.868, 1.935, 6.248], [7.738, 5.816, 6.115], [7.738, 9.66, 6.114], [7.737, 1.935, 6.248], [1.935, 5.853, 7.46], [5.804, 5.853, 7.46], [1.935, 9.622, 7.46], [5.804, 9.622, 7.46], [5.803, 1.934, 7.688], [1.934, 1.934, 7.688], [5.804, 7.737, 8.866], [1.934, 7.737, 8.866], [5.802, 11.436, 8.916], [1.933, 11.435, 8.916], [1.932, 4.04, 8.918], [5.802, 4.04, 8.918], [7.736, 11.003, 10.295], [3.867, 11.003, 10.295], [7.736, 4.484, 10.296], [3.867, 4.484, 10.296], [7.739, 7.741, 10.293], [3.869, 7.741, 10.294], [3.871, 1.935, 10.804], [0.001, 1.935, 10.804], [3.871, 6.258, 12.289], [0.002, 6.258, 12.289], [0.001, 9.217, 12.292], [3.871, 9.217, 12.292], [1.936, 7.739, 12.344], [5.805, 7.739, 12.344], [5.806, 1.932, 12.41], [1.937, 1.932, 12.41], [1.936, 4.849, 12.394], [5.805, 4.849, 12.394], [5.806, 10.625, 12.394], [1.936, 10.625, 12.394], [3.871, 3.373, 12.479], [0.002, 3.373, 12.479], [3.871, 0.491, 12.48], [0.002, 0.491, 12.48], [3.871, 7.739, 14.339], [0.002, 7.739, 14.339], [1.937, 6.3, 14.394], [5.806, 6.3, 14.394], [5.806, 9.177, 14.397], [1.937, 9.177, 14.397], [3.871, 4.862, 14.408], [0.002, 4.862, 14.408], [3.871, 10.612, 14.409], [0.002, 10.612, 14.409], [1.937, 3.393, 14.428], [5.806, 3.393, 14.428], [1.937, 0.47, 14.431], [5.806, 0.47, 14.431], [0.002, 1.931, 14.463], [3.871, 1.931, 14.463], [5.806, 7.744, 16.378], [1.936, 7.744, 16.378], [5.805, 10.63, 16.398], [1.936, 10.63, 16.398], [5.805, 1.926, 16.407], [1.936, 1.926, 16.407], [5.805, 4.845, 16.389], [1.936, 4.845, 16.389], [3.871, 9.183, 16.396], [0.002, 9.183, 16.396], [3.871, 0.466, 16.419], [0.002, 0.466, 16.419], [3.871, 3.389, 16.41], [0.002, 3.389, 16.41], [3.871, 6.304, 16.387], [0.002, 6.304, 16.387], [3.871, 7.753, 18.379], [0.001, 7.753, 18.379], [3.871, 10.633, 18.402], [0.001, 10.633, 18.402], [3.871, 1.918, 18.387], [0.001, 1.918, 18.387], [3.871, 4.842, 18.366], [0.001, 4.842, 18.366], [1.936, 9.196, 18.395], [5.805, 9.196, 18.395], [1.936, 0.464, 18.402], [5.805, 0.464, 18.402], [1.936, 3.376, 18.375], [5.805, 3.376, 18.375], [1.936, 6.306, 18.367], [5.805, 6.306, 18.367], [1.936, 7.764, 20.372], [5.805, 7.764, 20.372], [1.936, 10.637, 20.426], [5.805, 10.637, 20.426], [1.936, 1.907, 20.373], [5.805, 1.907, 20.373], [1.936, 4.838, 20.32], [5.805, 4.838, 20.32], [0.001, 9.206, 20.399], [3.87, 9.206, 20.399], [0.001, 0.461, 20.4], [3.871, 0.461, 20.4], [0.001, 3.365, 20.336], [3.871, 3.365, 20.336], [0.002, 6.31, 20.334], [3.871, 6.31, 20.334]]}, "structure_relaxed_in_r2scan": {"lattice_angstrom": [[7.738, 0.0, 0.0], [0.0, 11.608, 0.0], [-0.019, 4.836, 36.573]], "species": ["Al", "Al", "Co", "Co", "Co", "Co", "Al", "Al", "Al", "Al", "Co", "Co", "Co", "Co", "Al", "Al", "Al", "Al", "Co", "Co", "Co", "Co", "Al", "Al", "Al", "Al", "Al", "Al", "Co", "Co", "Co", "Co", "P", "P", "P", "P", "P", "P", "Al", "Al", "Al", "Al", "Al", "Al", "Al", "Al", "P", "P", "P", "P", "P", "P", "Al", "Al", "Al", "Al", "Al", "Al", "P", "P", "P", "P", "P", "P", "Al", "Al", "Al", "Al", "Al", "Al", "P", "P", "P", "P", "P", "P", "Al", "Al", "Al", "Al", "Al", "Al", "P", "P", "P", "P", "P", "P", "Al", "Al", "Al", "Al", "Al", "Al", "P", "P", "P", "P", "P", "P", "Al", "Al", "Al", "Al", "Al", "Al", "P", "P", "P", "P", "P", "P", "Al", "Al", "Al", "Al", "Al", "Al", "P", "P", "P", "P", "P", "P", "Al", "Al", "Al", "Al", "Al", "Al", "P", "P", "Co", "Co", "Co", "Co", "Al", "Al", "Al", "Al", "Al", "Al", "Al", "Al", "Co", "Co", "Co", "Co", "Al", "Al", "Co", "Co", "Co", "Co", "Al", "Al", "Al", "Al", "Co", "Co", "Co", "Co", "Al", "Al", "Al", "Al", "Al", "Al", "Al", "Al", "Al", "Al", "Co", "Co", "Co", "Co", "Co", "Co", "Co", "Co", "Al", "Al", "Al", "Al", "Al", "Al", "Al", "Al", "Co", "Co", "Co", "Co", "Co", "Co", "Co", "Co", "Al", "Al", "Al", "Al", "Al", "Al", "Al", "Al", "Co", "Co", "Co", "Co", "Co", "Co", "Co", "Co"], "cartesian_positions_angstrom": [[7.758, 0.002, -14.3], [3.889, 0.002, -14.3], [1.955, 10.148, -14.282], [1.955, 1.463, -14.282], [5.824, 10.148, -14.282], [5.824, 1.463, -14.282], [7.758, 2.92, -14.202], [7.758, 8.689, -14.201], [3.889, 2.92, -14.202], [3.889, 8.689, -14.201], [5.824, 4.372, -14.127], [5.824, 7.235, -14.126], [1.954, 4.372, -14.127], [1.954, 7.235, -14.126], [7.758, 5.803, -14.091], [3.889, 5.803, -14.091], [1.952, 0.001, -12.372], [5.822, 0.001, -12.372], [7.756, 1.39, -12.289], [3.887, 1.389, -12.289], [7.757, 10.221, -12.287], [3.887, 10.221, -12.287], [5.823, 2.8, -12.247], [1.953, 2.8, -12.247], [5.823, 8.809, -12.248], [1.953, 8.809, -12.248], [5.822, 5.804, -12.141], [1.953, 5.804, -12.141], [7.757, 4.032, -11.902], [7.757, 7.577, -11.901], [3.888, 4.032, -11.902], [3.888, 7.577, -11.901], [3.885, 5.804, -10.486], [7.754, 5.804, -10.486], [7.755, 2.456, -10.303], [7.755, 9.153, -10.303], [3.886, 2.456, -10.303], [3.886, 9.153, -10.303], [7.748, 0.003, -10.364], [3.88, 0.003, -10.363], [1.948, 2.067, -8.909], [1.949, 9.539, -8.91], [5.818, 2.067, -8.909], [5.818, 9.539, -8.91], [1.948, 5.803, -8.957], [5.817, 5.803, -8.957], [5.808, -0.001, -7.642], [1.938, -0.001, -7.643], [1.942, 7.678, -7.492], [5.811, 7.678, -7.492], [1.942, 3.929, -7.492], [5.811, 3.928, -7.492], [3.872, -0.0, -6.18], [3.875, 3.886, -6.133], [3.875, 7.721, -6.133], [0.004, -0.0, -6.18], [0.006, 3.886, -6.133], [0.006, 7.721, -6.133], [3.869, 1.935, -4.788], [3.869, 5.804, -4.788], [3.869, 9.673, -4.788], [0.0, 1.935, -4.788], [0.0, 5.804, -4.788], [0.0, 9.673, -4.788], [5.804, 9.673, -3.42], [5.804, 1.935, -3.42], [5.804, 5.804, -3.42], [1.935, 9.673, -3.42], [1.935, 1.935, -3.42], [1.935, 5.804, -3.42], [5.804, 11.608, -2.052], [5.804, 3.869, -2.052], [5.804, 7.738, -2.052], [1.935, 11.608, -2.052], [1.935, 3.869, -2.052], [1.935, 7.738, -2.052], [0.0, 7.738, -0.684], [0.0, 0.0, -0.684], [0.0, 3.869, -0.684], [3.869, 7.738, -0.684], [3.869, 0.0, -0.684], [3.869, 3.869, -0.684], [0.0, 9.673, 0.684], [0.0, 1.935, 0.684], [0.0, 5.804, 0.684], [3.869, 9.673, 0.684], [3.869, 1.935, 0.684], [3.869, 5.804, 0.684], [1.935, 5.804, 2.052], [1.935, 9.673, 2.052], [1.935, 1.935, 2.052], [5.804, 5.804, 2.052], [5.804, 9.673, 2.052], [5.804, 1.935, 2.052], [1.935, 7.738, 3.42], [1.935, 11.608, 3.42], [1.935, 3.869, 3.42], [5.804, 7.738, 3.42], [5.804, 11.608, 3.42], [5.804, 3.869, 3.42], [3.869, 3.869, 4.788], [3.869, 7.738, 4.788], [3.869, 0.0, 4.788], [7.738, 3.869, 4.788], [7.738, 7.738, 4.788], [7.738, 0.0, 4.788], [3.87, 5.815, 6.115], [3.87, 9.662, 6.114], [3.869, 1.934, 6.242], [7.739, 5.815, 6.115], [7.739, 9.662, 6.114], [7.738, 1.934, 6.242], [1.935, 5.846, 7.469], [5.804, 5.846, 7.469], [1.935, 9.63, 7.468], [5.804, 9.63, 7.468], [5.804, 1.935, 7.689], [1.934, 1.935, 7.689], [5.804, 7.738, 8.872], [1.935, 7.738, 8.872], [5.804, 11.439, 8.931], [1.935, 11.439, 8.931], [1.934, 4.037, 8.932], [5.804, 4.037, 8.932], [7.739, 10.979, 10.308], [3.87, 10.979, 10.308], [7.738, 4.504, 10.309], [3.869, 4.504, 10.309], [7.739, 7.738, 10.297], [3.87, 7.738, 10.297], [3.87, 1.935, 10.782], [0.001, 1.935, 10.782], [3.87, 6.263, 12.296], [0.001, 6.263, 12.296], [0.001, 9.214, 12.298], [3.87, 9.214, 12.298], [1.935, 7.739, 12.345], [5.804, 7.739, 12.345], [5.805, 1.933, 12.359], [1.935, 1.933, 12.359], [1.935, 4.851, 12.387], [5.804, 4.851, 12.387], [5.804, 10.625, 12.387], [1.935, 10.625, 12.387], [3.87, 3.38, 12.481], [0.001, 3.38, 12.481], [3.87, 0.486, 12.483], [0.001, 0.486, 12.483], [3.87, 7.739, 14.332], [0.001, 7.739, 14.332], [1.935, 6.302, 14.386], [5.805, 6.302, 14.386], [5.805, 9.178, 14.389], [1.935, 9.178, 14.389], [3.87, 4.863, 14.394], [0.001, 4.863, 14.394], [3.87, 10.613, 14.395], [0.001, 10.613, 14.395], [1.935, 3.389, 14.419], [5.805, 3.389, 14.419], [1.935, 0.475, 14.422], [5.805, 0.475, 14.422], [0.001, 1.932, 14.45], [3.87, 1.932, 14.45], [5.805, 7.744, 16.375], [1.936, 7.744, 16.375], [5.805, 10.631, 16.392], [1.936, 10.631, 16.392], [5.805, 1.928, 16.403], [1.936, 1.928, 16.403], [5.805, 4.846, 16.382], [1.936, 4.846, 16.382], [3.87, 9.185, 16.385], [0.001, 9.185, 16.385], [3.87, 0.468, 16.411], [0.001, 0.468, 16.411], [3.87, 3.389, 16.404], [0.001, 3.389, 16.404], [3.87, 6.303, 16.378], [0.001, 6.303, 16.378], [3.87, 7.753, 18.377], [0.001, 7.753, 18.377], [3.87, 10.634, 18.403], [0.001, 10.634, 18.403], [3.87, 1.919, 18.388], [0.001, 1.919, 18.388], [3.87, 4.844, 18.366], [0.001, 4.844, 18.366], [1.936, 9.197, 18.39], [5.805, 9.197, 18.39], [1.936, 0.467, 18.399], [5.805, 0.467, 18.399], [1.936, 3.379, 18.376], [5.805, 3.379, 18.376], [1.936, 6.303, 18.368], [5.805, 6.303, 18.368], [1.936, 7.767, 20.373], [5.805, 7.767, 20.373], [1.936, 10.638, 20.427], [5.805, 10.638, 20.427], [1.936, 1.907, 20.376], [5.805, 1.907, 20.376], [1.936, 4.839, 20.328], [5.805, 4.839, 20.328], [0.001, 9.205, 20.406], [3.87, 9.205, 20.406], [0.001, 0.465, 20.408], [3.87, 0.465, 20.408], [0.001, 3.369, 20.343], [3.87, 3.369, 20.343], [0.001, 6.309, 20.341], [3.87, 6.309, 20.341]]}}], "notes_on_the_results": {"notes": ["the search could add or remove atoms at the chemical potentials given, as if from a reservoir, and the interface energy includes what that gained; had the two crystals been their only source, with pure elements left over, the same cells would give 1.90 J/m², or less if those elements reacted in turn"]}, "run_times": ["structure search with the learned potential PET-MAD, 5 runs (107 to 212 atoms): 333 to 1,306 s each on 16 vCPUs (AMD EPYC, Intel Xeon).", "r²SCAN relaxation in our DFT code, 2 runs (140 to 212 atoms): 75 to 184 s each on 16 vCPUs (AMD EPYC, Intel Xeon).", "r²SCAN single point in our DFT code (140 atoms): 1,036 s on 16 vCPUs (AMD EPYC).", "r²SCAN single point in our DFT code (212 atoms): 120 s on 16 vCPUs (AMD EPYC)."]}